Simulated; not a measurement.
{"formula": "Ti4CO5", "space_group": "C2/m", "property": "electric field gradients and quadrupole couplings", "method": {"name": "r²SCAN+U (U = 1.4 eV on Ti)", "program": "dft", "known_error": "In our tests on 74 crystals, none a known magnet or with a U, 83 quadrupole couplings lay typically 10% from the measured ones, but small ones can be far off, and in four salts with nearly degenerate d orbitals Fe's Mössbauer splittings were mostly 1.6 to 3 times too large."}, "notes": ["The gradients are for atoms at rest. Vzz is the tensor's principal value of largest size. A coupling is the size of eQVzz/h, for the isotope's tabulated quadrupole moment Q (Stone, IAEA, INDC(NDS)-0833, 2021). A site's number counts its element's sites in the structure's order."], "caution": "Some of these results are doubtful; see the notes after them.", "values": {"sites": {"Ti1": {"Vzz_1e21_V_per_m2": 2.32, "asymmetry": 0.37, "Vzz_axis": "at 58° to its shortest bond (to O)", "isotope": "49Ti", "quadrupole_coupling_size_MHz": 13.8, "highest_NQR_line_MHz": 2.92}, "Ti2": {"Vzz_1e21_V_per_m2": -2.28, "asymmetry": 0.26, "Vzz_axis": "along b", "isotope": "49Ti", "quadrupole_coupling_size_MHz": 13.6, "highest_NQR_line_MHz": 2.89}, "C": {"Vzz_1e21_V_per_m2": -0.38, "asymmetry": 0.38}, "O1": {"Vzz_1e21_V_per_m2": -4.51, "asymmetry": 0.36, "isotope": "17O", "quadrupole_coupling_size_MHz": 2.79, "highest_NQR_line_MHz": 0.817}, "O2": {"Vzz_1e21_V_per_m2": -1.63, "asymmetry": 0.71, "isotope": "17O", "quadrupole_coupling_size_MHz": 1.01, "highest_NQR_line_MHz": 0.28}, "O3": {"Vzz_1e21_V_per_m2": 1.56, "asymmetry": 0.42, "isotope": "17O", "quadrupole_coupling_size_MHz": 0.963, "highest_NQR_line_MHz": 0.28}}}, "structure": {"cell": {"a": 12.669, "b": 2.996, "c": 5.975, "beta": 105.33}, "sites": [["Ti", "4i", 0.17, 0, 0.119], ["Ti", "4i", 0.4956, 0, 0.2541], ["C", "2a", 0, 0, 0], ["O", "2c", 0, 0, 0.5], ["O", "4i", 0.3327, 0, 0.1271], ["O", "4i", 0.3377, 0, 0.6876]], "relaxed_in": "r²SCAN+U (U = 1.4 eV on Ti)", "starting_structure": "a calculated one from the Alexandria database"}, "ground_state": {"method": "r²SCAN+U", "program": "dft", "energy_above_hull_meV_per_atom": 53, "magnetic_order": "none"}, "notes_on_the_results": {"notes": ["At C, O1, O2 and O3, a coarser mesh of k-points may change the gradient by up to a quarter, or by 0.04 × 10²¹ V/m² where it is small.", "The remaining notes are on the crystal's structure and ground state.", "The crystal comes out as a metal with its U, which suits insulators: a U favours moments, and an order of charges or orbitals that would open a gap can be missed."]}, "run_times": {"this_property": ["r²SCAN+U single point with electric field gradients, 2 runs (10 atoms): 16 s (1,728 k-points) and 45 s (4,200 k-points) on 16 vCPUs (AMD EPYC)."]}}